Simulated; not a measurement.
{"material": "amorphous SiO₂/largely crystalline HfO₂ with an oxide layer of 50% Ba and 50% Rb", "family": "dipole layers between amorphous silica and largely crystalline hafnia", "design": {"dopant": "Ba", "codopant": "Rb", "share": 50}, "added_cations_1e14_per_cm2": {"Ba": 3.63, "Rb": 3.63}, "method": "Learned potentials made this structure. NEP89 quenched the two films, and PET-MAD relaxed them, and then, with every mass set to 25 u, melted the middle of the stack at 5000 K, held it at 3200 K for 4.5 ps, cooled it to 1400 K in 9 ps and then to 100 K, and relaxed it. r²SCAN at 500 eV (PAW, Γ point, dipole correction) then relaxed it for up to 12 steps, towards 0.12 eV/Å. Atoms tagged 0 stayed where the potentials put them, and those tagged 2 moved as one body. The undoped stacks' and crystalline oxides' values were calculated beforehand in the DFT code, with the same PAW files. A threshold shift is the vacuum step of a blank, which is the same stack with a layer of HfO₂, less this stack's.", "check_against_measurements": "This method missed its check: for six elements, differences between mean shifts were 0.32 V off, where 0.25 was allowed and predicting no change gives 0.44. That supports a large change's direction, and not its size. The other quantities are unchecked. No measured shift was compared for Ba. No measured shift was compared for Rb.", "limits": "There is no silicon channel, gate metal or fixed charge, and the layer was put at the interface by hand. The potentials have no explicit long-range electrostatics. PET-MAD's energies favour large dipoles more than r²SCAN's do, so it probably exaggerates differences between layers. The slab's free faces can set its gap. The melt's height is fixed by an assumed volume for each oxide, which the added thickness mostly repeats.", "note": "This is one small glass. Its step scatters from glass to glass by 0.6 to 1.2 V, depending on the layer, so only the mean of many is a prediction. A state's shares are as the DFT code divides it among the atoms, and another division would give other shares.", "zero_of_the_shifts": "The blank only adds HfO₂ to HfO₂, which should shift nothing, yet its vacuum step lies 0.26 ± 0.05 V from that of the stack with no layer, for an unknown cause. So the zero of these shifts is unsure by about that much, and those from the blank were mostly more negative than the measured ones.", "threshold_shift_of_all_cells_V": {"mean": -1.64, "standard_error": 0.106, "cells": 126, "mean_from_the_stack_with_no_layer": -1.378}, "r2SCAN": {"vacuum_step_hafnia_less_silica_eV": 1.813, "slab_gap_eV": 2.349, "highest_filled_state_shares": {"Si": 0.0, "O": 0.95, "Hf": 0.05, "Rb": 0.0, "Ba": 0.0}, "lowest_empty_state_shares": {"Si": 0.25, "O": 0.69, "Hf": 0.0, "Rb": 0.04, "Ba": 0.02}, "threshold_shift_V": -3.834, "largest_force_left_eV_per_angstrom": 0.107, "dopants": {"Ba": {"effective_coordination_number": 5.69, "oxygen_bond_angstrom": 2.74, "share_of_its_oxygens_on_Si": 0.32, "share_of_its_oxygens_on_Hf": 0.82}, "Rb": {"effective_coordination_number": 5.2, "oxygen_bond_angstrom": 2.954, "share_of_its_oxygens_on_Si": 0.68, "share_of_its_oxygens_on_Hf": 0.47}}, "Si_O_Si_bridges": 44, "oxygens_on_one_Si": 8, "O_O_bonds": 0}, "structure_from_the_learned_potentials": {"cell_angstrom": [10.5, 10.5, 30.0], "elements": "Si O O Si O O Si O O O O O O O O O O O Si Si O Si O O O O Si Si O O Si O O Si Si O Si O Si Si O O O O Si Si O O O O O O O Si Si O O O Si Si Si O O Si O O O Si O O O Si O Hf Hf O Hf O O O Hf O O Hf O O O O O O Hf Hf Hf O O O O Hf O Hf Hf O O Hf Hf O O Hf O Hf Hf O Hf O Hf O Hf O O O O O Hf O O Hf O O O Hf O O O O O O O O O O O Hf O Hf Rb O Ba Rb O Ba O Ba Ba Rb O O Rb O", "tags": "11011001011100100110111101100100010001010000011110010010001101101000101011122212211221222112121122221112122112222112111122112212112121122122111211111111111111", "positions_angstrom": [[3.889, 9.428, 11.667], [3.403, 6.506, 10.072], [6.627, 9.704, 5.598], [1.485, 0.475, 11.527], [9.092, 6.687, 9.144], [6.718, 4.893, 7.792], [4.509, 2.993, 8.505], [5.897, 2.915, 9.389], [7.6, 8.615, 7.889], [2.89, 0.141, 12.242], [9.26, 5.878, 11.77], [8.788, 10.426, 14.143], [5.556, 5.339, 5.454], [1.045, 4.351, 6.115], [4.103, 9.784, 10.063], [8.348, 3.036, 8.455], [1.243, 9.675, 5.729], [7.48, 4.754, 10.345], [0.027, 4.834, 11.914], [0.204, 8.68, 6.505], [6.528, 8.255, 15.552], [10.252, 0.501, 13.986], [1.791, 8.911, 16.41], [1.348, 5.742, 11.647], [4.457, 6.346, 7.574], [0.148, 0.791, 12.38], [2.866, 6.451, 11.619], [7.862, 9.688, 6.674], [9.864, 2.401, 6.418], [1.754, 1.884, 10.724], [4.021, 10.445, 8.614], [7.293, 3.114, 6.006], [2.915, 6.08, 5.481], [0.51, 2.459, 9.846], [3.371, 5.82, 8.637], [4.822, 3.277, 6.925], [7.117, 3.914, 9.035], [1.161, 9.768, 10.475], [1.555, 5.878, 6.371], [8.334, 6.113, 10.486], [3.652, 4.265, 9.054], [3.831, 10.454, 5.494], [1.917, 5.953, 7.952], [3.85, 1.557, 8.704], [6.113, 4.17, 6.453], [2.493, 9.657, 15.102], [7.351, 7.46, 10.542], [1.056, 10.094, 14.372], [0.511, 4.182, 15.911], [1.891, 1.73, 6.347], [5.171, 9.845, 7.633], [5.323, 9.498, 12.352], [8.015, 0.734, 7.163], [0.844, 2.901, 6.851], [9.927, 3.548, 14.886], [9.223, 9.119, 5.996], [2.683, 10.059, 7.779], [0.941, 3.118, 8.465], [10.49, 9.927, 9.381], [8.241, 8.108, 9.264], [2.395, 0.167, 6.292], [10.332, 3.618, 10.797], [8.375, 3.74, 15.315], [8.362, 2.306, 6.984], [3.016, 8.067, 11.878], [4.749, 7.971, 5.575], [0.517, 7.113, 6.113], [4.431, 6.442, 5.96], [9.062, 9.342, 9.93], [0.293, 8.938, 8.112], [10.205, 1.065, 9.369], [5.069, 9.499, 6.034], [5.504, 5.548, 15.475], [5.946, 2.058, 20.406], [6.539, 9.326, 20.372], [3.781, 9.118, 22.726], [4.898, 7.37, 23.015], [6.263, 0.367, 24.487], [3.071, 3.722, 17.241], [3.779, 5.623, 22.727], [4.896, 0.368, 23.012], [1.899, 8.852, 19.596], [4.651, 2.313, 18.902], [7.562, 9.112, 24.116], [3.781, 2.121, 22.725], [10.408, 7.095, 20.854], [9.031, 5.616, 22.727], [6.307, 2.113, 22.529], [8.706, 0.362, 24.538], [4.001, 7.169, 17.509], [1.079, 5.448, 20.324], [2.313, 9.117, 24.12], [1.0, 3.517, 17.855], [3.457, 3.87, 24.539], [3.328, 0.557, 15.418], [9.903, 2.44, 18.457], [8.706, 3.861, 24.537], [4.896, 3.871, 23.013], [8.71, 7.364, 24.544], [7.558, 2.112, 24.113], [3.791, 8.061, 19.275], [5.565, 4.89, 18.137], [1.742, 1.523, 17.521], [2.31, 2.119, 24.115], [6.006, 7.157, 17.056], [1.014, 3.869, 24.489], [9.032, 9.112, 22.726], [1.652, 10.076, 17.988], [7.601, 5.947, 17.204], [10.15, 7.364, 23.018], [10.146, 3.864, 23.014], [1.061, 9.107, 22.536], [7.561, 5.613, 24.116], [0.381, 5.374, 18.471], [10.213, 9.013, 20.213], [3.462, 7.371, 24.546], [3.818, 1.691, 17.205], [8.285, 8.443, 20.134], [7.542, 3.213, 19.979], [5.101, 0.27, 20.912], [6.309, 9.11, 22.532], [6.269, 7.364, 24.489], [6.58, 4.257, 16.458], [4.951, 3.871, 20.887], [6.264, 3.867, 24.487], [2.31, 5.619, 24.119], [2.025, 3.705, 19.662], [1.057, 2.112, 22.531], [7.475, 0.682, 19.928], [9.221, 2.196, 20.253], [6.308, 5.614, 22.531], [5.065, 7.738, 20.797], [1.058, 5.613, 22.533], [10.079, 3.963, 20.897], [3.489, 8.569, 14.498], [3.456, 0.37, 24.537], [9.03, 2.112, 22.723], [10.36, 1.97, 14.718], [1.019, 7.364, 24.494], [1.015, 0.369, 24.488], [10.1, 0.408, 20.884], [3.95, 4.339, 19.202], [2.983, 6.158, 19.782], [10.146, 0.363, 23.014], [7.678, 0.698, 11.43], [5.588, 2.392, 16.245], [5.811, 7.029, 13.329], [9.609, 7.548, 16.335], [3.701, 5.662, 12.723], [2.767, 6.166, 15.644], [5.93, 8.555, 18.574], [5.848, 10.444, 14.716], [7.718, 5.734, 20.166], [8.31, 0.686, 17.115], [10.404, 4.222, 13.399], [10.205, 9.58, 18.322], [2.872, 2.89, 13.635], [3.684, 10.275, 18.114]]}, "structure_after_r2SCAN": {"cell_angstrom": [10.5, 10.5, 30.0], "elements": "Si O O Si O O Si O O O O O O O O O O O Si Si O Si O O O O Si Si O O Si O O Si Si O Si O Si Si O O O O Si Si O O O O O O O Si Si O O O Si Si Si O O Si O O O Si O O O Si O Hf Hf O Hf O O O Hf O O Hf O O O O O O Hf Hf Hf O O O O Hf O Hf Hf O O Hf Hf O O Hf O Hf Hf O Hf O Hf O Hf O O O O O Hf O O Hf O O O Hf O O O O O O O O O O O Hf O Hf Rb O Ba Rb O Ba O Ba Ba Rb O O Rb O", "tags": "11011001011100100110111101100100010001010000011110010010001101101000101011122212211221222112121122221112122112222112111122112212112121122122111211111111111111", "positions_angstrom": [[4.066, 9.468, 11.677], [3.468, 6.542, 10.039], [6.627, 9.704, 5.598], [1.63, 0.465, 11.507], [9.127, 6.689, 9.103], [6.718, 4.893, 7.792], [4.509, 2.993, 8.505], [5.894, 2.929, 9.381], [7.6, 8.615, 7.889], [3.042, 0.164, 12.199], [9.392, 5.857, 11.719], [9.063, 10.53, 14.219], [5.556, 5.339, 5.454], [1.045, 4.351, 6.115], [4.159, 9.771, 10.037], [8.348, 3.036, 8.455], [1.243, 9.675, 5.729], [7.551, 4.742, 10.328], [0.198, 4.868, 11.935], [0.204, 8.68, 6.505], [6.79, 8.347, 15.618], [10.541, 0.557, 14.042], [2.282, 9.027, 16.438], [1.482, 5.807, 11.619], [4.457, 6.346, 7.574], [0.338, 0.805, 12.404], [3.019, 6.482, 11.622], [7.862, 9.688, 6.674], [9.864, 2.401, 6.418], [1.87, 1.841, 10.644], [4.021, 10.445, 8.614], [7.293, 3.114, 6.006], [2.915, 6.08, 5.481], [0.588, 2.446, 9.869], [3.371, 5.82, 8.637], [4.822, 3.277, 6.925], [7.117, 3.914, 9.035], [1.213, 9.753, 10.475], [1.555, 5.878, 6.371], [8.422, 6.092, 10.474], [3.652, 4.265, 9.054], [3.831, 10.454, 5.494], [1.917, 5.953, 7.952], [3.85, 1.557, 8.704], [6.113, 4.17, 6.453], [2.838, 9.8, 15.091], [7.418, 7.425, 10.544], [1.343, 10.149, 14.41], [0.914, 4.189, 15.962], [1.891, 1.73, 6.347], [5.171, 9.845, 7.633], [5.532, 9.605, 12.266], [8.015, 0.734, 7.163], [0.844, 2.901, 6.851], [10.289, 3.608, 14.95], [9.223, 9.119, 5.996], [2.683, 10.059, 7.779], [0.941, 3.118, 8.465], [10.526, 9.925, 9.408], [8.265, 8.101, 9.265], [2.395, 0.167, 6.292], [10.481, 3.62, 10.838], [8.745, 3.794, 15.356], [8.362, 2.306, 6.984], [3.21, 8.091, 11.88], [4.749, 7.971, 5.575], [0.517, 7.113, 6.113], [4.431, 6.442, 5.96], [9.09, 9.336, 9.927], [0.293, 8.938, 8.112], [10.244, 1.064, 9.392], [5.069, 9.499, 6.034], [5.838, 5.617, 15.527], [6.507, 2.026, 20.506], [7.165, 9.299, 20.519], [4.421, 9.083, 22.856], [5.538, 7.335, 23.144], [6.904, 0.332, 24.617], [3.526, 3.805, 17.274], [4.42, 5.588, 22.856], [5.536, 0.334, 23.142], [2.676, 8.916, 19.748], [5.253, 2.339, 18.918], [8.202, 9.077, 24.245], [4.421, 2.086, 22.854], [11.061, 7.082, 20.957], [9.672, 5.581, 22.856], [6.948, 2.078, 22.658], [9.346, 0.328, 24.667], [4.455, 7.226, 17.66], [1.623, 5.38, 20.48], [2.953, 9.082, 24.249], [1.497, 3.509, 17.946], [4.097, 3.835, 24.668], [3.631, 0.734, 15.333], [10.394, 2.458, 18.566], [9.346, 3.826, 24.666], [5.536, 3.836, 23.142], [9.351, 7.329, 24.673], [8.198, 2.077, 24.243], [4.391, 7.877, 19.548], [6.038, 4.957, 18.205], [2.272, 1.54, 17.697], [2.951, 2.084, 24.244], [6.447, 7.221, 17.144], [1.655, 3.834, 24.618], [9.673, 9.077, 22.856], [2.372, 10.085, 18.107], [8.036, 6.001, 17.148], [10.79, 7.329, 23.148], [10.786, 3.829, 23.143], [1.702, 9.072, 22.665], [8.201, 5.578, 24.245], [0.99, 5.397, 18.57], [10.868, 9.019, 20.366], [4.102, 7.336, 24.675], [4.326, 1.808, 17.198], [8.933, 8.469, 20.227], [8.106, 3.214, 20.195], [5.704, 0.224, 21.013], [6.949, 9.075, 22.661], [6.909, 7.329, 24.618], [6.974, 4.343, 16.472], [5.518, 3.831, 20.988], [6.905, 3.832, 24.616], [2.95, 5.584, 24.248], [2.577, 3.659, 19.725], [1.698, 2.078, 22.66], [8.055, 0.673, 20.02], [9.774, 2.166, 20.386], [6.949, 5.579, 22.66], [5.773, 7.619, 20.977], [1.699, 5.578, 22.662], [10.692, 3.931, 21.01], [3.836, 8.74, 14.42], [4.097, 0.335, 24.667], [9.67, 2.076, 22.852], [10.724, 2.038, 14.718], [1.659, 7.328, 24.623], [1.655, 0.334, 24.618], [10.693, 0.403, 21.013], [4.503, 4.268, 19.326], [3.577, 6.08, 19.996], [10.787, 0.328, 23.143], [7.923, 0.716, 11.667], [6.023, 2.474, 16.174], [5.906, 7.181, 13.442], [10.302, 7.312, 16.844], [3.88, 5.674, 12.677], [3.153, 6.215, 15.888], [6.487, 8.487, 18.747], [6.169, 10.544, 14.807], [8.207, 5.731, 20.348], [8.898, 0.504, 17.261], [10.656, 4.308, 13.436], [10.927, 9.54, 18.482], [3.055, 3.005, 13.767], [4.365, 10.422, 17.883]]}, "run_times": ["melt and quench of 2 cells with the learned potential PET-MAD, 64 runs (158 atoms): 2,030 to 7,822 s each on 4 vCPUs (AMD EPYC, Intel Xeon).", "r²SCAN relaxation, 126 runs (158 atoms): 132 to 1,208 s each on 16 vCPUs (AMD EPYC, Intel Xeon).", "HSE06 single point, 4 runs (158 atoms): 403 to 913 s each on 16 vCPUs (AMD EPYC, Intel Xeon)."]}